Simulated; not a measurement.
{"formula": "Ni2Pt5Ge", "space_group": "Pbam", "property": "orbital make-up of the electronic states", "method": {"name": "r²SCAN, with Löwdin's projections of the states", "program": "our DFT code", "known_error": "In our tests on 61 crystals, our DFT code and VASP agreed within 0.05 eV on a centre and 1 point on a share nine times in ten, but another choice of orbitals often changes a share by 10 to 60% of itself, and typically moves a centre by 0.1 eV, or by 0.3 for an early metal's d and 0.7 for a metal's p."}, "notes": ["Our DFT code projects the states on free atoms' orbitals, made orthogonal by Löwdin's method, and our own script averages over energy, so counts and shares are approximate.", "A shell's centre is the mean energy of the middle 80% of its filled states, over all its element's atoms, and its marks are the means around their 10% and 90% points. Its count includes its share of the bonds, so a formally empty shell has one too.", "Energies are from the Fermi level, and states are counted down to −12 eV, or −17 for Ge 4s and Ge 4p. A shell may have gaps between its marks, so its centre is a mean and needn't be a level. Weight in a distant band can pull a mark far out, and the centre too.", "Densities of states are of both spins, and are converged to about 5%, except beside narrow peaks and in dips. Those at the Fermi level are averaged over about 0.1 eV, so beside a steep edge they take in its tail.", "The rest of the states lies in shells that aren't named, such as most elements' outer s, or in no orbital, as between the atoms. Most metals' empty p shells aren't projected on, so their neighbours' counts and shares take in part of that weight.", "These states are calculated without spin–orbit coupling, which would split Pt 5d.", "The remaining notes are on the crystal's structure and ground state.", "r²SCAN can give a metal moments that are too large, or that the real one lacks, and can choose the wrong order."], "values": {"filled_shells": {"Ni 3d": {"electrons_per_atom": 8.7, "centre_eV": -2.22, "lower_mark_eV": -4.5, "upper_mark_eV": -0.7}, "Pt 5d": {"electrons_per_atom": 9.0, "centre_eV": -3.65, "lower_mark_eV": -6.1, "upper_mark_eV": -1.1}, "Ge 4s": {"electrons_per_atom": 1.4, "centre_eV": -10.19, "lower_mark_eV": -11.7, "upper_mark_eV": -3.2}, "Ge 4p": {"electrons_per_atom": 2.8, "centre_eV": -5.44, "lower_mark_eV": -7.9, "upper_mark_eV": -1.7}}, "states_at_the_fermi_level_per_eV_per_atom": 0.42, "mean_states_per_eV_per_atom_in_ranges_from_the_fermi_level": {"−1.5 to 0 eV": 1.15, "−0.3 to 0 eV": 0.54, "0 to 0.3 eV": 0.67, "0 to 1.5 eV": 0.51}, "shares_at_the_fermi_level_percent": {"Pt 5d": 45, "Ni 3d": 40, "Ge 4p": 4, "Ge 4s": 1, "the rest": 10}, "states_at_the_fermi_level_per_eV_per_atom_of_its_element": {"Ni 3d": 0.67, "Pt 5d": 0.3, "Ge 4s": 0.039, "Ge 4p": 0.14}}, "structure": {"cell": {"a": 5.45, "b": 10.542, "c": 3.955}, "sites": [["Ni", "4g", 0.1949, 0.1372, 0], ["Pt", "2b", 0, 0, 0.5], ["Pt", "4g", 0.2066, 0.3909, 0], ["Pt", "4h", 0.0604, 0.738, 0.5], ["Ge", "2d", 0, 0.5, 0.5]], "relaxed_in": "r²SCAN", "starting_structure": "a calculated one from the Alexandria database"}, "ground_state": {"method": "r²SCAN", "program": "our DFT code", "energy_above_hull_meV_per_atom": 34, "magnetic_order": "antiferromagnetic"}, "notes_on_the_results": {"notes": ["Within 1.5 eV of the Fermi level the density of states, per eV and atom and averaged over about 0.1 eV, is highest (1.69) at −1.25 eV. Within 1.5 eV of the Fermi level it is lowest (0.29) at the upper end of that range."]}, "run_times": {"this_property": ["Our DFT code, r²SCAN single point with density of states (32 atoms, 144 k-points, 833-point k-mesh for the density of states, spin-polarised): 13 min on 16 vCPUs (Intel Xeon)."]}}